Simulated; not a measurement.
{"formula": "Pd2SBr2", "space_group": "I4_1/amd", "property": "relaxed structure and formation energy", "method": {"name": "r²SCAN+rVV10", "program": "dft"}, "notes": ["A learned potential took the relaxation's first steps, and DFT finished it. No distortion of lower symmetry was looked for, except any that an order of spins or orbitals brings, so the crystal may be unstable against one.", "The hull is built from a list of measured and predicted phases of these elements, in the same method. Most of those were relaxed by a learned potential and then loosely by DFT, which in a few left the potential's cell as it was.", "In our tests the cohesive energies of 22 transition metals missed by 0.4 eV per atom on average, and a compound carries its elements' errors in proportion.", "Our list of phases has no other structure of this formula, so none was compared."], "caution": "Some of these results are doubtful; see the notes after them.", "values": {"formation_energy_eV_per_atom": -0.366, "energy_above_hull_meV_per_atom": 62, "cohesive_energy_eV_per_atom": 3.35, "band_gap_eV": 1.03, "gap_is_direct": false, "least_direct_gap_eV": 1.29, "density_g_per_cm3": 4.7, "volume_Å3_per_atom": 28.62, "magnetic_order": "none", "dimensions_of_bonding": 3, "is_polar": false, "nearest_neighbours_Å": {"Pd–S": 2.28, "Pd–Br": 2.48}, "neighbours": {"Pd": "2 S at 2.28 Å and 2 Br at 2.48 Å [PdS₂Br₂ square, angles 85 to 95°]", "S": "4 Pd at 2.28 Å", "Br": "2 Pd at 2.48 Å (90° apart)"}, "shortest_distances_of_other_pairs_Å": {"Pd–Pd": 3.49}, "lowest_mixture_of_other_formulas": [{"formula": "PdBr2", "space_group": "P2_1/c", "share_of_atoms": 0.6, "formation_energy_eV_per_atom": -0.4, "structure_is_by_analogy": true}, {"formula": "PdS", "space_group": "P4_2/m", "share_of_atoms": 0.4, "formation_energy_eV_per_atom": -0.469, "structure_is_from": "the Materials Project"}], "energy_above_that_mixture_meV_per_atom": 62}, "structure": {"origin_choice": 2, "cell": {"a": 6.989, "c": 11.717}, "sites": [["Pd", "8c", 0, 0, 0], ["S", "4a", 0, 0.75, 0.125], ["Br", "8e", 0, 0.25, 0.1502]], "relaxed_in": "r²SCAN+rVV10", "before_relaxation": {"source": "a calculated one, made by putting other elements into a structure from the Materials Project or the Crystallography Open Database and relaxing it with the learned potential PET-OMat", "space_group": "I4_1/amd", "origin_choice": 2, "cell": {"a": 7.176, "c": 11.764}, "sites": [["Pd", "8c", 0, 0, 0], ["S", "4a", 0, 0.75, 0.125], ["Br", "8e", 0, 0.25, 0.1466]]}}, "notes_on_the_results": {"notes": ["Through its 2 S and 2 Br, Pd shares edges with 2 Pd, and corners with 4 Pd (Pd–S–Pd 114°).", "The formation energy is relative to fcc Pd (ferromagnetic in r²SCAN+rVV10, unlike the real metal; the moments lower that metal by about 10 meV per Pd atom), orthorhombic S₈ and solid Br₂.", "No moments survive from a start with parallel spins.", "The band gap is indirect, from the zone-boundary point k = (0, 0, 1) to a point near k = (0.41, 0, 0). The least direct gap lies at a point near k = (0.47, 0, 0). Here k is in the reciprocal axes of the conventional cell.", "In our tests on compounds of Rh, Ir, Pd, Pt or Au with oxygen or a halogen, so narrow a gap in r²SCAN+rVV10 was typically 45 to 65% narrower than HSE06's, which may itself be too wide."], "on_the_method": {"known_error": "On compounds with a large volume per atom in our tests, it missed measured formation enthalpies by 0.06 eV per atom and volumes by 1.7% on average. Its competing phases and elements may have used any of our builds. Put on one zero, their energies agreed within 0.13 meV per atom in nine of ten, but about one magnetic run in fifty ended in another state."}}, "run_times": {"relaxation_and_ground_state": ["r²SCAN+rVV10 single point, 2 runs (10 atoms): 16 s (32 k-points, spin-polarised) and 27 s (128 k-points) on 4 vCPUs (Intel Xeon).", "r²SCAN+rVV10 relaxation (10 atoms, 32 k-points, 5 steps): 20 s on 4 vCPUs (Intel Xeon).", "r²SCAN+rVV10 single point with band energies, 2 runs (10 atoms, 32 k-points): 19 s (bands at 43 k-points) and 21 s (bands at 12 k-points) on 4 vCPUs (Intel Xeon).", "Together these used 6.9 vCPU-minutes."]}}